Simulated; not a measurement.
{"formula": "Ca2PdO3", "space_group": "Immm", "property": "spin–orbit splittings at the band edges", "method": {"name": "r²SCAN with spin–orbit coupling", "program": "dft", "known_error": "In our tests on 11 semiconductors with no atom heavier than tellurium, r²SCAN's split-off energies were typically 5% under the measured ones (in Carrier and Wei, arXiv:cond-mat/0403409), while its gaps are usually too narrow, and its spin splittings have had only one test against measurement (Sakano et al., arXiv:1205.3005)."}, "notes": ["The bands, and so the gap, were made self-consistent with spin–orbit coupling, with no atom moved.", "The crystal has an inversion, which with time reversal keeps every level twofold, so no band's spins are split.", "Coordinates of k are in the reciprocal axes of the conventional cell."], "caution": "The crystal's structure or ground state is in some doubt; see the notes after the results.", "values": {"r²SCAN_gap_without_the_coupling_eV": 0.5, "r²SCAN_gap_with_the_coupling_eV": 0.5, "valence_top_at": "zone-boundary point k = (0, 0.5, 0.5)", "conduction_bottom_at": "Γ", "valence_spin_splitting_meV": 0, "valence_spin_splitting_coefficient_α_eV_Å": 0, "conduction_spin_splitting_meV": 0, "conduction_spin_splitting_coefficient_α_eV_Å": 0}, "structure": {"cell": {"a": 3.282, "b": 3.92, "c": 12.24}, "sites": [["Ca", "4i", 0, 0, 0.3507], ["Pd", "2a", 0, 0, 0], ["O", "2d", 0.5, 0, 0.5], ["O", "4i", 0, 0, 0.1656]], "relaxed_in": "r²SCAN", "starting_structure": "a calculated one from the Alexandria database"}, "ground_state": {"method": "r²SCAN", "program": "dft", "energy_above_hull_meV_per_atom": 59, "magnetic_order": "none"}, "notes_on_the_results": {"notes": ["Without the coupling, neither edge is a threefold level that lies clear of the other bands, so no split-off energy is given.", "The remaining notes are on the crystal's structure and ground state.", "In our tests on compounds of Rh, Ir, Pd, Pt or Au with oxygen or a halogen, so narrow a gap in r²SCAN was typically 45 to 65% narrower than HSE06's, which may itself be too wide."]}, "run_times": {"this_property": ["r²SCAN+SOC single point with band energies (6 atoms, 240 k-points, with a search for the band edges over many further k-points): 12 s on 16 vCPUs (AMD EPYC)."]}}